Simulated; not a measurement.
{"title": "A matched pair for the selective deposition of Ru: Ru(EtCp)₂, with no inhibitor, on H-terminated Ge and on SiOCH", "precursor": "Ru(EtCp)₂ [bis(ethylcyclopentadienyl)ruthenium]", "co-reactant": "H₂ [hydrogen]", "series": ["Selective deposition: Ru(EtCp)₂ [bis(ethylcyclopentadienyl)ruthenium], with no inhibitor, on two surfaces. The first is each member in turn, and the second is methylated amorphous SiO₂ (a model of SiOCH), with 2.8 Si–CH₃ and 1.4 OH per nm²"], "method": "Plane-wave PAW DFT, on periodic slabs. Learned potentials quenched any glass and proposed the poses and paths, and r²SCAN+rVV10 refined the lowest, so it gives the structures, bond lengths and charges. The other functionals' energies are single points on those structures, with hybrids only where the slab has a gap. A lower pose or path may exist, and only a few sorts of first reaction were searched.", "known_errors": "Such calculations failed our test of whether they predict a measured selectivity. A kinetic rule, which we fixed beforehand, turned their energies into a call of growth on one surface, on the other, or with no selectivity. It was right for 22 of 50 published cases (44%), where always saying “no selectivity” is right for 25. Of the 25 selective cases it got 6 and had 3 backwards, and it called 9 of the other 25 selective. Where all the functionals agreed it was right for 19 of 38. On 24 further cases it got 11, as does that same guess. This tests the slabs, the energies and that rule together, and says nothing of any one energy's accuracy. The simpler comparisons of rates that are given here weren't tested themselves, and neither they nor the methods' agreement should be read as a forecast of whether or where a film grows. Each surface is one small, ideal patch, which is taken to stay as it is. A rate is that of the most reactive site that was found, however scarce, so a face with few such sites can seem as reactive as one with many. Steps, grain boundaries, dirt, later reactions, the precursor's decomposition in the gas and the growth of nuclei are left out, so a ratio of first steps' rates isn't a film's selectivity. This method's transition states missed our check against measurements: r²SCAN+rVV10 put 18 of 19, mostly of small molecules on silicon and metals, lower against the gas than experiments do, and was off by 0.38 eV on average (76% of their mean size, or 3.7 decades in a rate at 250 °C), and rev-vdW-DF2 by 0.30 eV (59%). A second check judged r²SCAN+rVV10's mean errors by pass marks that we fixed beforehand. Its measurements are mostly of small molecules, and its desorptions mostly of weakly bound ones, near 200 K. The 55 free-energy barriers to desorption from metals were 22% off, mostly too high, which passes, but is no better than guessing one value for all (rev-vdW-DF2 was 30% off, mostly too low, and misses). Without Au and Ag r²SCAN+rVV10's error is 32%, which would miss. The 31 on bare oxides and graphite were 18% off, which passes (rev-vdW-DF2 was 29% off, and misses). The 20 prefactors of desorption were 1.5 decades off, mostly too high, which only just passes, but is no better than guessing one value for all. The 16 free-energy barriers to a first reaction on metals were 26% off, mostly too low, which misses (rev-vdW-DF2 was 26% off, mostly too low, and misses). The 14 free-energy barriers to a layer's decomposition on metals were 51% off, mostly too high, which misses, and is no better than guessing one value for all (rev-vdW-DF2 was 50% off, and misses). The worst was four times too high, in a perfect layer that left its fragments no free site, and 3 more layers gave no value. The 10 chances that a precursor reacts at a collision were 4.2 decades off, too high in 8, which misses, and is no better than guessing one value for all (rev-vdW-DF2 was 4.0 decades off, too high in 8, and misses). About half of those references are our estimates from the dose that saturates a face, whereas the calculation is for its best site. The 12 chances that H₂ or CH₄ reacts at a collision with a metal were 1.6 decades off, too high in 12, which passes (rev-vdW-DF2 was 1.0 decades off, too high in 10, and passes). The 43 full layers' densities were 27% off, which misses. On metals the outcome was right for 42 of 43 molecules that react on heating, and 18 of 27 that leave whole, which misses. Another 5 of its slowest cases hadn't ended. No rate was checked for a precursor of Mo, Ru or Hf, on a native oxide, or for any precursor on a layer. Our H-terminated Ge(100) is taken to keep all its H, but a dimer's loss of H₂ costs only 1.3 eV on average in r²SCAN+rVV10. So a hot face has some bare dimers, whose reactions are left out, and can outweigh those that are given. The SiOCH slab may not be in its lowest form. ", "definitions": "Energies are electronic ones, in eV, with no zero-point term. A binding energy, a top and a reaction energy count from the surface and the molecule apart, and are negative where they lie lower. A reaction's top is its highest saddle, or what stands in for one, and its products may lie higher still. Its barrier is that top above the whole molecule's bound state, as it's given. No barrier was searched between that state and the gas or a path's start, so the desorption barrier is taken as the binding's size. A reaction's values are those of the site where its path was followed, and its product may lie lower at another. A table of the fastest reaction's rates takes each method's own fastest at each temperature. A star marks what is bound to the surface, and ·H a molecule or ligand that has taken up a hydrogen.", "rates": {"about": "Rates are by transition-state theory, from each named method's energies on r²SCAN+rVV10's structures, with a value for each temperature. The spread is the range of the methods' logarithms. rev-vdW-DF2 and optB88-vdW are close kin, so their agreement shows little. Gases are ideal, with their translation, rigid rotation, symmetry number and spin. Calculated vibrations are r²SCAN+rVV10's harmonic ones, of the whole molecule and of the surface's light atoms that it engages. A small imaginary one counts as real, and any under 50 cm⁻¹ is raised to that. Estimated vibrations come from a rule of ours, which turns a gas's rigid motions into soft vibrations and is fitted to calculated ones, so their prefactors are only typical ones. On 919 calculated states, most of them outside that fit, it misses the free energy's thermal part by 12% on average (about 13-fold in a rate at 280 °C), and by far more with bulky ligands, so it's shifted to match a like calculated state where there is one. Every site is taken to cover 0.2 nm², to match the calculated one, to ignore its neighbours and to trap each molecule that strikes it while it's empty. Desorption follows from that by detailed balance. “At once” marks a constant over kT/h, about 10¹³ s⁻¹, where this theory fails and no spread is given. A reaction's rate is how fast an unreacted site is converted for good, if that were its only reaction. A product can fall back until its by-product leaves, or until a further step uses it up, which is assumed to take a second. Only the time that a site spends unreacted is counted, so a rate can exceed that step's. The rate includes the wait for a molecule, so it can't exceed the collisions, and methods that all reach that limit may still differ on the barrier. Tunnelling, other conformers and a weakly bound molecule's free gliding are left out, so the spread isn't the whole error. These are single steps on an ideal face, and not rates of growth.", "celsius": [150, 250, 350], "pressures_Pa": {"precursor": 10, "co-reactant": 100}}, "surfaces": {"H-terminated Ge": {"is": "Ge(100)-(2×1), with one H on each dimer atom", "slab's_band_edges_from_the_vacuum_eV": {"r²SCAN+rVV10": {"highest_filled": -4.93, "lowest_empty": -3.54}, "HSE06-D3(BJ)": {"highest_filled": -5.11, "lowest_empty": -3.32}}}, "SiOCH": {"is": "methylated amorphous SiO₂ (a model of SiOCH), with 2.8 Si–CH₃ and 1.4 OH per nm²", "note": "This is one patch of 1.5 nm² of one glass, whose sites differ from each other and from other patches'. It has strained small rings, and hollows about 5 Å deep. Its methyls are all on top, where a real low-k film also has them inside, and often pores.", "slab's_band_edges_from_the_vacuum_eV": {"r²SCAN+rVV10": {"highest_filled": -7.73, "lowest_empty": -1.43}, "HSE06-D3(BJ)": {"highest_filled": -8.57, "lowest_empty": -1.24}}}}, "precursor_on_the_clean_surfaces": {"H-terminated Ge": {"cell": "1.28 nm², 80 atoms before the gas, 2×2 k-points and 510 eV", "whole_molecule": {"held_by": "no bond or hydrogen bond, going by distances", "shortest_distances_Å": {"its Ru to the face's H": 3.03}, "binding_energy_eV": {"r²SCAN+rVV10": -0.66, "rev-vdW-DF2": -0.61, "optB88-vdW": -0.86, "HSE06-D3(BJ)": -0.85, "ωB97M-V": -0.8, "spread": "0.25 eV (38%)"}, "vibrations": "calculated", "desorption": {"log10_prefactor_per_second_at_250_C": 17.3, "log10_rate_constant_per_second": {"r²SCAN+rVV10": [10.6, 11.9, 12.8], "rev-vdW-DF2": [11.2, 12.4, "at once"], "optB88-vdW": [8.3, 10.0, 11.2], "HSE06-D3(BJ)": [8.3, 10.1, 11.2], "ωB97M-V": [8.9, 10.5, 11.6], "spread": [2.9, 2.4, null]}}}, "fastest_reaction_by_r²SCAN+rVV10_at_250_C": {"equation": "Ge–H* + Ru(EtCp)₂ → Ge–Ru(EtCp)* + EtCpH (one of its paths)", "doubts": ["Its rate, and any one energy for its whole equation, let the by-product leave as the product takes its settled form, which has more bonds to the face. No barrier to that was searched for, so the rate is an upper limit."], "sort": "exchange of its EtCp with the face's Ge–H", "lengths_at_its_top_Å": {"Ge–H, parting": 2.69, "H–C, forming": 1.48, "Ru–Ge, forming": 2.43}, "barrier_eV": {"r²SCAN+rVV10": 1.67, "rev-vdW-DF2": 1.56, "optB88-vdW": 1.53, "HSE06-D3(BJ)": 1.87, "spread": "0.34 eV (20%)"}, "top_eV": {"r²SCAN+rVV10": 1.02, "rev-vdW-DF2": 0.95, "optB88-vdW": 0.67, "HSE06-D3(BJ)": 1.01, "spread": "0.35 eV (34%)"}, "reaction_energy_with_the_by_product_in_the_gas_eV": {"r²SCAN+rVV10": 1.33, "rev-vdW-DF2": 1.22, "optB88-vdW": 1.05, "HSE06-D3(BJ)": 1.34, "spread": "0.29 eV (22%)"}, "vibrations": "calculated", "log10_prefactor_per_second_at_250_C": 13.7}, "log10_rate_of_the_fastest_reaction_per_site_per_second": {"r²SCAN+rVV10": [-12.6, -10.0, -8.3], "rev-vdW-DF2": [-11.7, -9.4, -7.8], "optB88-vdW": [-8.8, -6.8, -5.5], "HSE06-D3(BJ)": [-12.6, -10.0, -8.3], "spread": [3.8, 3.2, 2.8]}, "other_reactions": [{"equation": "Ge–H* + Ru(EtCp)₂ → Ge–Ru(EtCp)* + EtCpH (one of its paths)", "doubts": ["Its rate, and any one energy for its whole equation, let the by-product leave as the product takes its settled form, which has more bonds to the face. No barrier to that was searched for, so the rate is an upper limit."], "r²SCAN+rVV10": {"top_eV": 0.84, "reaction_energy_with_the_by_product_in_the_gas_eV": 1.49}, "notes_on_the_results": {"doubts": ["A path with a saddle 0.11 eV lower was passed over, for its poorer product or its other stages."]}}, {"equation": "Ru(EtCp)₂ → Ru(EtCp)* + EtCp*, with further changes of bonds", "doubts": ["Some of these results are doubtful; see the notes after them."], "r²SCAN+rVV10": {"top_eV": 2.54, "reaction_energy_eV": 0.37}, "notes_on_the_results": {"doubts": ["Another proposed path, which might be lower, came to nothing in DFT.", "Bonds other than its own changed too, and the energies include that.", "Its reaction energy is that of a lower form of the product, to which no way was calculated."]}}]}, "SiOCH": {"cell": "1.45 nm², 109 atoms before the gas, 1×1 k-points and 540 eV", "whole_molecule": {"held_by": "no bond or hydrogen bond, going by distances", "shortest_distances_Å": {"its C to the face's H": 2.1}, "bader_charge_of_the_bound_molecule_e": 0.03, "binding_energy_eV": {"r²SCAN+rVV10": -0.84, "rev-vdW-DF2": -0.77, "optB88-vdW": -1.1, "HSE06-D3(BJ)": -0.97, "ωB97M-V": -0.9, "spread": "0.33 eV (39%)"}, "vibrations": "calculated", "desorption": {"log10_prefactor_per_second_at_250_C": 17.3, "log10_rate_constant_per_second": {"r²SCAN+rVV10": [8.6, 10.3, 11.4], "rev-vdW-DF2": [9.3, 10.9, 11.9], "optB88-vdW": [5.5, 7.8, 9.3], "HSE06-D3(BJ)": [7.0, 9.0, 10.3], "ωB97M-V": [7.8, 9.6, 10.8], "spread": [3.8, 3.1, 2.6]}}}, "fastest_reaction_by_r²SCAN+rVV10_at_250_C": {"equation": "O–H* + Ru(EtCp)₂ → O–Ru(EtCp)* + EtCpH", "doubts": ["Some of these results are doubtful; see the notes after them."], "sort": "exchange of its EtCp with the face's O–H", "lengths_at_its_top_Å": {"O–H, parting": 1.24, "H–C, forming": 1.35, "Ru–O, forming": 2.17}, "barrier_eV": {"r²SCAN+rVV10": 2.02, "rev-vdW-DF2": 1.98, "optB88-vdW": 1.91, "HSE06-D3(BJ)": 2.21, "ωB97M-V": 2.35, "spread": "0.44 eV (22%)"}, "top_eV": {"r²SCAN+rVV10": 1.18, "rev-vdW-DF2": 1.2, "optB88-vdW": 0.81, "HSE06-D3(BJ)": 1.24, "ωB97M-V": 1.44, "spread": "0.63 eV (53%)"}, "reaction_energy_with_the_by_product_in_the_gas_eV": {"r²SCAN+rVV10": 1.98, "rev-vdW-DF2": 1.89, "optB88-vdW": 1.57, "HSE06-D3(BJ)": 1.96, "ωB97M-V": 2.02, "spread": "0.45 eV (23%)"}, "desorption_barrier_of_the_by_product_eV": {"r²SCAN+rVV10": 1.73, "rev-vdW-DF2": 1.62, "optB88-vdW": 1.71, "HSE06-D3(BJ)": 1.57, "ωB97M-V": 1.57, "spread": "0.16 eV (9%)"}, "vibrations": "calculated", "log10_prefactor_per_second_at_250_C": 12.2, "notes_on_the_results": {"doubts": ["A stretch of its way has no located saddle, and a higher one may lie there."]}}, "log10_rate_of_the_fastest_reaction_per_site_per_second": {"r²SCAN+rVV10": [-18.6, -14.5, -11.5], "rev-vdW-DF2": [-17.8, -13.6, -10.9], "optB88-vdW": [-13.9, -10.6, -8.3], "HSE06-D3(BJ)": [-18.7, -14.3, -11.4], "ωB97M-V": [-19.5, -15.1, -12.5], "spread": [5.6, 4.5, 4.2]}}}, "co_reactant_on_what_the_precursor_leaves_at_250_C": {"SiOCH": {"the_fragment": "It's the product of O–H* + Ru(EtCp)₂ → O–Ru(EtCp)* + EtCpH. The fragment is taken as given. By r²SCAN+rVV10 at 250 °C and 10 Pa it forms at 10^-14.5 s⁻¹ for each site. That first reaction has doubts of its own. An atom that is called the face's may be the fragment's.", "cell": "1.45 nm², 125 atoms before the gas, 1×1 k-points and 540 eV", "whole_molecule": {"held_by": "2 bonds between its H and the face's Ru", "shortest_distances_Å": {"its H to the face's Ru": 1.72}, "its_most_stretched_bond": "H–H, by 15%", "bader_charge_of_the_bound_molecule_e": -0.03, "binding_energy_eV": {"r²SCAN+rVV10": -0.53, "rev-vdW-DF2": -0.43, "optB88-vdW": -0.41, "HSE06-D3(BJ)": -0.53, "ωB97M-V": -0.49, "spread": "0.12 eV (23%)"}, "vibrations": "calculated", "desorption": {"log10_prefactor_per_second_at_250_C": 15.3, "log10_rate_constant_per_second": {"r²SCAN+rVV10": [10.1, 11.1, 11.8], "rev-vdW-DF2": [11.3, 12.1, 12.6], "optB88-vdW": [11.5, 12.2, 12.7], "HSE06-D3(BJ)": [10.1, 11.1, 11.8], "ωB97M-V": [10.6, 11.5, 12.1], "spread": [1.4, 1.1, 0.9]}}}, "fastest_reaction_by_r²SCAN+rVV10_at_250_C": {"equation": "Ru(EtCp)* + H₂ → RuH* + EtCpH", "doubts": ["Some of these results are doubtful; see the notes after them."], "sort": "transfer of its hydrogen to the fragment's EtCp", "lengths_at_its_top_Å": {"H–H, parting": 2.02, "H–C, forming": 1.5, "Ru–H, forming": 1.54}, "reaction_energy_with_the_by_product_in_the_gas_eV": {"r²SCAN+rVV10": 3.14, "rev-vdW-DF2": 3.48, "optB88-vdW": 3.49, "HSE06-D3(BJ)": 3.05, "ωB97M-V": 3.08, "spread": "0.44 eV (14%)"}, "the_same_with_the_product_settled_to_a_lower_form_which_the_rates_do_not_use_eV": {"r²SCAN+rVV10": 3.03, "rev-vdW-DF2": 3.35, "optB88-vdW": 3.36, "HSE06-D3(BJ)": 2.93, "ωB97M-V": 2.91, "spread": "0.45 eV (15%)"}, "desorption_barrier_of_the_by_product_eV": {"r²SCAN+rVV10": 3.23, "rev-vdW-DF2": 3.51, "optB88-vdW": 3.51, "HSE06-D3(BJ)": 3.06, "ωB97M-V": 2.91, "spread": "0.60 eV (19%)"}, "vibrations": "calculated", "log10_prefactor_per_second_at_250_C": 13.3, "notes_on_the_results": {"doubts": ["By r²SCAN+rVV10 at 250 °C its product mostly falls back, so its rate rests on the assumed further step, and would be higher if that is quicker.", "Another proposed path, which might be lower, came to nothing in DFT.", "The total spin changes on its way, and that crossing wasn't calculated."]}}, "other_reactions": [{"equation": "Ru(EtCp)* + H₂ → RuH(EtCp)* + H*, with that H on an atom that held the fragment", "doubts": ["Some of these results are doubtful; see the notes after them."], "r²SCAN+rVV10": {"reaction_energy_eV": 0.22}, "notes_on_the_results": {"doubts": ["At 250 °C its product mostly falls back.", "Its reaction energy is that of a lower form of the product, to which no way was calculated."]}}]}}, "comparison": {"about": "These are calculated steps on ideal slabs, and no forecast of whether or where a film grows, even where the methods agree. A rule that we built on such steps called 22 of 50 published cases of selective deposition rightly (44%), where always saying “no selectivity” gets 25. What follows comes from the same states as the rates above. The precursor's uptake is how often an empty site gains it for at least a second. Where the bound molecule stays that long, every collision is assumed to count, less any that a calculated saddle before that state turns back. Otherwise it's the collisions times the chance of its likeliest reaction that leaves its central atom there. It has a range where a product can fall back or carry that atom off, or where the whole molecule, if it ignored its neighbours, would fill most sites but leaves within a second, as the further step that uses that state up takes a second or no time. Where r²SCAN+rVV10 has a by-product leave within that second, its calculated exit is the further step, and gives no range.", "log10_of_the_precursor's_uptake_on_H-terminated Ge_over_that_on_SiOCH": {"r²SCAN+rVV10": ["2.1 to 6.0", 4.5, 3.2], "rev-vdW-DF2": ["3.2 to 6.1", 4.3, 3.1], "optB88-vdW": ["1.4 to 5.1", 3.8, 2.7], "HSE06-D3(BJ)": ["2.8 to 6.1", 4.3, 3.2], "spread": [1.8, 0.7, 0.5]}, "at_250_C": "By r²SCAN+rVV10, on H-terminated Ge the precursor is taken up by reacting (Ge–H* + Ru(EtCp)₂ → Ge–Ru(EtCp)* + EtCpH (one of its paths)), at under 10^-10 s⁻¹. On H-terminated Ge part of that reaction's way has no calculated top, so the rate may be too high. On H-terminated Ge every H is taken to stay, but some may leave as H₂ at this temperature, and the uptake at the freed atoms, which is left out, could be far faster and so overturn any lead of the other face's. On SiOCH the precursor is taken up by reacting (O–H* + Ru(EtCp)₂ → O–Ru(EtCp)* + EtCpH), at under 10^-10 s⁻¹. On SiOCH part of that reaction's way has no calculated top, so the rate may be too high. Its calculated uptake is at least tenfold faster on H-terminated Ge by all 4 methods. It's under 10^-4 s⁻¹ on both by all 4 methods."}, "run_times": {"about": "Measured hours of all the calculations that this pair draws on, most of which other records share. A card is a GPU.", "programs": ["dft", "dft", "PET-MAD-S 1.6.0", "dft-python", "simple-dftd3 1.7"], "r²SCAN+rVV10": {"core_hours": 872.2, "card_hours": 0.04}, "rev-vdW-DF2": {"core_hours": 36.96}, "optB88-vdW": {"core_hours": 36.07}, "HSE06-D3(BJ)": {"core_hours": 142.77, "card_hours": 0.12}, "ωB97M-V": {"core_hours": 137.34, "card_hours": 0.29}, "searches, and other runs": {"core_hours": 250.07, "card_hours": 0.19}}}